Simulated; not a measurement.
{"formula": "Zn4Te3Se", "space_group": "P-43m", "property": "Seebeck coefficient against doping and temperature", "of": {"carriers": "electrons"}, "method": {"name": "Boltzmann equation at a constant relaxation time, on r²SCAN's bands with spin–orbit coupling and without rVV10", "program": "The DFT code and BoltzTraP2 26.3.1"}, "notes": ["BoltzTraP2 interpolated the bands from 89 k-points that symmetry leaves distinct, and misses further points near the edges by about 1 meV.", "Each mass is that of one parabolic band with as many electrons and the same conductivity or Seebeck coefficient.", "While one sign of carrier conducts, the coefficient depends on how the relaxation time changes with energy, and not on its length. The second set of values has scattering in proportion to the density of states, which in doped crystals missed measurements by more, nearly always falling short, and sometimes had the wrong sign.", "The highest power factor is sought among the dopings of 10¹⁷ to 10²¹ per cm³ that give the coefficient the carriers' own sign, and leave the Fermi level within 0.5 eV of the gap.", "Doping only moves the Fermi level in the static crystal's bands, which is crude at 10²¹ per cm³. Phonon drag and polarons are left out, and whether the crystal can be so doped or so heated isn't calculated.", "The remaining notes are on the crystal's structure and ground state.", "The gap in r²SCAN+rVV10 is typically 20 to 30% too narrow, by our tests.", "With spin–orbit coupling a gap in r²SCAN+rVV10 is usually too narrow, so it needn't be nearer the real one than the gap without."], "caution": "Some of these results are doubtful; see the notes after them.", "values": {"net_doping_per_cm3": [1e+18, 1e+19, 1e+20, 1e+21], "seebeck_coefficient_microvolt_per_K": {"300 K": [-300, -142, -43, null], "600 K": [-413, -227, -85, null], "900 K": [-477, -284, -122, null]}, "seebeck_coefficient_with_scattering_by_density_of_states_microvolt_per_K": {"300 K": [-196, -76, -18, null], "600 K": [-320, -150, -39, null], "900 K": [-391, -205, -62, null]}, "conductivity_over_relaxation_time_1e18_per_ohm_m_s": {"300 K": [0.17, 1.5, 12, null], "600 K": [0.15, 1.4, 11, null], "900 K": [0.13, 1.3, 11, null]}, "undoped_seebeck_coefficient_microvolt_per_K": {"900 K": -390}, "undoped_seebeck_coefficient_with_scattering_by_density_of_states_microvolt_per_K": {"900 K": -724}, "undoped_conductivity_over_relaxation_time_1e18_per_ohm_m_s": {"900 K": 0.001}, "undoped_carriers_of_each_sign_per_cm3": {"900 K": 5800000000000000.0}, "fermi_level_above_the_conduction_band_bottom_eV": {"300 K": [-0.01, 0.07, 0.26, null], "600 K": [-0.1, 0.03, 0.25, null], "900 K": [-0.22, -0.03, 0.23, null]}, "conductivity_mass_in_electron_masses": {"300 K": [0.16, 0.18, 0.24, null], "600 K": [0.19, 0.2, 0.25, null], "900 K": [0.22, 0.22, 0.26, null]}, "seebeck_mass_in_electron_masses": {"300 K": [0.22, 0.26, 0.31, null], "600 K": [0.27, 0.28, 0.32, null], "900 K": [0.29, 0.3, 0.33, null]}, "highest_power_factor_over_relaxation_time_1e10_W_per_m_K2_s": {"300 K": 3.1, "600 K": 8.8, "900 K": 16}, "doping_at_that_power_factor_per_cm3": {"300 K": 2e+19, "600 K": 4e+19, "900 K": 8e+19}, "seebeck_coefficient_at_that_power_factor_microvolt_per_K": {"300 K": -118, "600 K": -130, "900 K": -133}, "gap_of_these_bands_eV": 1.38}, "structure": {"cell": {"a": 5.974}, "sites": [["Zn", "4e", 0.2406, 0.2406, 0.2406], ["Te", "3c", 0, 0.5, 0.5], ["Se", "1a", 0, 0, 0]], "relaxed_in": "r²SCAN+rVV10", "starting_structure": "an ordered model of a disordered alloy, made by putting other elements into a structure from the Materials Project or the Crystallography Open Database and relaxing it with the learned potential PET-OMat"}, "ground_state": {"method": "r²SCAN+rVV10", "program": "dft", "energy_above_hull_meV_per_atom": 18, "magnetic_order": "none"}, "notes_on_the_results": {"notes": ["The bands have a gap of 1.38 eV, against a gap of 1.62 eV without spin–orbit coupling.", "Within 0.3 eV of their bottom, the conduction bands have minima at Γ (one valley) and at R (one valley, 0.04 eV higher). Valleys with a barrier of under 15 meV between them count as one.", "The undoped values hang on the gap, and the coefficient above all on the assumption that electrons and holes have the same relaxation time. At 900 K they hold only for a perfect crystal, since a real one's defects can outnumber so few carriers. At 300 and 600 K the gap is too wide for the sums to give them.", "A null Seebeck coefficient at one doping is where the Fermi level would lie over 0.5 eV beyond the gap, which wasn't calculated."], "on_the_method": {"known_error": "In our only tests with gaps over 1 eV in r²SCAN, on three oxides and TiCoSb, whose gaps reach 2.2 eV, it fell short of all 14 measured coefficients, typically by a third."}}, "run_times": {"this_property": ["r²SCAN single point, 2 runs (8 atoms): 5 s (54 k-points) and 8 s (256 k-points) on 4 vCPUs (AMD EPYC 9R45).", "r²SCAN single point with band energies, 2 runs (8 atoms, 54 k-points): 13 s (bands at 10 k-points) and 14 s (bands at 19 k-points) on 4 vCPUs (Intel Xeon Platinum 8488C).", "r²SCAN+SOC single point with band energies, 3 runs (8 atoms, 54 k-points): from 13 s (bands at 19 k-points) to 24 s (bands at 60 k-points) on 16 vCPUs (AMD EPYC), summing to 53 s.", "r²SCAN+SOC single point with band energies (8 atoms, 54 k-points, bands at 8 k-points): 22 s on 4 vCPUs (Intel Xeon).", "BoltzTraP2, band interpolation and Boltzmann transport (8 atoms, 18 bands, 89 irreducible k-points): 10 s on 4 vCPUs (AMD EPYC).", "BoltzTraP2, band interpolation and search for valleys (8 atoms, 18 bands, 89 irreducible k-points): 6 s on 4 vCPUs (AMD EPYC).", "Together these used 19 vCPU-minutes."]}}